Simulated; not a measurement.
{"formula": "Y2O3", "space_group": "P-3m1", "property": "self-trapping of a carrier as a small polaron", "of": {"carrier": "electron"}, "method": {"name": "r²SCAN supercell at one k-point, searched from several distortions in PBEsol, with the carrier's self-interaction avoided by taking its energy from an orbital of the distorted, neutral cell and its forces from a run with a twentieth of it, and corrected for the cell's size", "program": "VASP 6.6.1, with our DFT code for the permittivities, and pydefect 0.10.1 for the correction", "known_error": "In 34 cases in oxides and halides, of which only three were free holes, it agreed with measurement on whether a carrier traps itself."}, "notes": ["The remaining notes are on the crystal's structure and ground state.", "The gap in r²SCAN is typically 20 to 30% too narrow, by our tests."], "caution": "Some of these results are doubtful; see the notes after them.", "structure": {"cell": {"a": 3.656, "c": 5.847}, "sites": [["Y", "2d", "1/3", "2/3", 0.2492], ["O", "1a", 0, 0, 0], ["O", "2d", "1/3", "2/3", 0.6467]], "relaxed_in": "r²SCAN", "starting_structure": "a calculated one from the Open Quantum Materials Database"}, "values": {"trapping_energy_eV": null}, "ground_state": {"method": "r²SCAN", "program": "our DFT code", "energy_above_hull_meV_per_atom": 55, "magnetic_order": "none"}, "notes_on_the_results": {"notes": ["The supercell has 70 atoms, and its images lie 9.7 Å apart. In that cell, at one mean-value k-point, away from Γ, VASP relaxed two starting distortions with PBEsol, and then with r²SCAN the two lowest that stayed localised. In r²SCAN, at that k-point, the undistorted cell's lowest empty orbital is 82% on Y and 18% on O, counting only what lies within spheres about the atoms, which would miss much of it if it is s-like. The electron's level is the energy of the lowest empty orbital of the distorted, neutral cell.", "The numbers below aren't settled, and the electron may not be trapped at all, since it is spread over many atoms, and bound only by the correction for the cell's size.", "The electron traps itself, and gains 0.30 eV over a free one at the conduction-band bottom. Its level lies 1.41 eV below that edge, and the distortion costs 1.11 eV of that. But little of this electron lies on any one atom. Beside defects, such electrons came out up to 1 eV deeper than in HSE06, so it may really be free.", "11% of its orbital is on one Y, with 50% in all on five more Y, up to 5.0 Å away. The first Y's 7 bonds to O, of 2.20 to 2.56 Å, change by between −0.04 and +0.10 Å.", "These energies already include pydefect's correction for the cell's small size, mostly for the ions' polarisation beyond it. It lowers the electron's energy by 0.38 eV and deepens its level by 0.76 eV, but those parts depend on the supercell, and only the totals belong to the crystal. The correction uses a high-frequency permittivity of 4.0 to 4.2 by axis, and a static permittivity of 18.7 to 19.1 by axis.", "Hopping barrier: not settled, since at a hop's midpoint the carrier spreads too far for this cell to show whether it is still bound.", "The remaining notes are on the crystal's structure and ground state.", "The crystal lies 55 meV per atom above another structure of this formula, a measured one (COD 1513300) in space group Ia-3."]}, "run_times": {"this_property": ["Our DFT code, r²SCAN single point (5 atoms, 196 k-points): 2 s on 4 vCPUs (AMD EPYC 9R45).", "Our DFT code, r²SCAN DFPT Γ-point phonons, permittivity and Born charges with their ground state (5 atoms, 196 k-points, further k-points of its own for the field's response): 24 s on 4 vCPUs (Intel Xeon Platinum 8175M).", "pydefect, finite-size charge corrections, 7 runs: 2 to 4 s each on 4 vCPUs, summing to 20 s."]}}